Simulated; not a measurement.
{"material": "amorphous Al₇₆La₂₄ oxide", "family": "amorphous high-κ oxides", "design": {"base": "Al", "second": "La", "second_percent": 24, "third": null, "third_percent": 0, "fourth": null, "fourth_percent": 0, "nitrogen": 0}, "nominal_atomic_percent": {"Al": 30.4, "La": 9.6, "O": 60.0}, "method": "One cell of this glass, which learned potentials quenched from the melt and DFT then relaxed. One cell's values scatter about the glass's. Springs kept the hot anions from pairing. So fast a quench leaves more disorder than a real glass has, and the composition may really crystallise or unmix. VASP then calculated the cells in r²SCAN+rVV10 at one k-point, without spin. A cell counts as relaxed if no force is over 0.15 eV/Å. A learned potential proposes how the ions follow a strain or a field, and directions in which it slides are pinned. That can leave one cell's modulus a fifth too high. The moduli are Voigt's averages, an upper bound. Neighbours are counted within 1.32 times the cation's usual distance to its three nearest anions, and their means are over the cations. The mean bond length averages each kind of bond's median. The formation energy is from the elements' crystals and molecules, whose runs had their own cutoff and k-meshes, with no correction. The electrons' responses are plain r²SCAN's. The spectrum is of independent electrons on a finer mesh, with the empty bands raised by HSE06's shift. Tauc's line is fitted where α is 30,000 to 200,000 per cm, and no gap is given where it ends well below the cells' lowest transitions. The index is at 633 nm, from ε∞ in a finite field, with that spectrum's dispersion.", "check_against_measurements": {"summary": "Against measurements on dense films and bulk glasses of oxides and oxynitrides, this method's mean error, and its root-mean-square error in a change, were: density 1% low and 5% (45 cases); Young's modulus 18% low and 21% (29 cases); index 1% high and 3% (34 cases); dielectric constant κ 3% low and 37% (76 cases); Tauc gap 13% low and 23% (31 cases, and 1 with no value). Over amorphous materials of all sorts, they were 1% high and 2% for 50 bond lengths, and 1% high and 13% for 53 coordination numbers. No formation energy or thermal conductivity was compared.", "properties": {"density": {"bar": "met", "least_change_taken_as_resolved": "12%"}, "Young's modulus": {"bar": "missed, with an error in a change of 21% (23% among films), against a bar of 11% and 64% for predicting no change", "least_change_taken_as_resolved": "26%"}, "refractive index": {"bar": "missed, with an error in a change of 4.1% among films, against a bar of 3.5% and 19% for predicting no change", "least_change_taken_as_resolved": "7%"}, "dielectric constant κ": {"bar": "missed, with an error in a change of 37% (45% among films), against a bar of 15% and 90% for predicting no change", "least_change_taken_as_resolved": "57%"}, "Tauc gap": {"bar": "missed, with an error in a change of 23%, against a bar of 9% and 39% for predicting no change", "least_change_taken_as_resolved": "26%"}, "mean bond length": {"bar": "missed, with an error in a change of 2.7% among films, against a bar of 2% and 22% for predicting no change", "least_change_taken_as_resolved": "4%"}, "mean coordination number": {"bar": "missed, with an error in a change of 13% (15% among films), against a bar of 10% and 69% for predicting no change", "least_change_taken_as_resolved": "17%"}}}, "atoms_in_the_cell": {"Al": 30, "La": 10, "O": 60}, "density_g_per_cm3": 4.126, "youngs_modulus_gpa": 107.923, "mean_coordination": 5.05, "mean_bond_length_angstrom": 2.054, "formation_energy_ev_per_atom": -3.371, "static_dielectric_constant": 13.378, "refractive_index": 1.782, "tauc_gap_ev": 6.009, "bulk_modulus_gpa": 93.638, "shear_modulus_gpa": 41.258, "electronic_dielectric_constant": 3.119, "hse06_gap_between_levels_at_gamma_ev": 5.318, "failures": [], "structure_from_the_learned_potential": {"cubic_cell_side_angstrom": 10.827, "positions_angstrom": {"Al": [[4.494, 9.378, 8.103], [6.864, 8.256, 8.515], [3.882, 2.975, 5.434], [8.976, 3.751, 4.381], [10.074, 9.137, 8.528], [0.638, 9.517, 5.432], [1.117, 3.848, 0.446], [9.996, 4.148, 7.21], [5.987, 0.363, 9.718], [2.482, 1.41, 3.202], [5.303, 5.816, 9.712], [3.357, 0.151, 5.669], [3.848, 5.218, 1.398], [10.465, 2.366, 2.282], [4.555, 5.794, 6.511], [4.787, 1.821, 7.88], [0.221, 6.937, 6.528], [2.845, 9.387, 10.65], [9.382, 6.763, 3.664], [4.264, 3.031, 10.428], [4.625, 0.516, 1.432], [7.703, 0.888, 1.666], [0.49, 0.643, 0.635], [0.22, 8.285, 0.741], [9.693, 9.516, 2.704], [5.481, 2.56, 2.611], [2.917, 7.949, 6.012], [6.958, 4.31, 0.892], [6.378, 1.724, 5.436], [6.974, 4.046, 6.752]], "La": [[9.091, 5.974, 9.697], [6.637, 8.401, 1.01], [1.573, 4.876, 4.225], [2.177, 6.473, 9.328], [3.202, 8.334, 2.862], [6.606, 9.421, 4.896], [1.641, 1.27, 8.437], [8.767, 2.023, 9.587], [9.839, 1.211, 5.802], [6.268, 5.975, 3.727]], "O": [[10.545, 2.614, 7.824], [1.812, 10.765, 10.476], [3.354, 1.704, 6.596], [6.008, 0.678, 2.49], [9.498, 1.421, 1.131], [10.325, 3.912, 5.511], [1.24, 0.21, 6.066], [7.699, 3.139, 5.411], [5.577, 2.923, 6.725], [1.956, 6.806, 6.912], [1.019, 1.225, 2.275], [7.37, 0.334, 0.017], [8.644, 5.167, 3.496], [4.968, 1.443, 10.82], [3.617, 2.767, 8.868], [3.029, 10.732, 3.92], [5.303, 2.712, 4.327], [6.261, 5.503, 6.161], [8.412, 4.076, 10.699], [10.718, 8.045, 9.856], [2.437, 2.722, 4.335], [10.671, 9.907, 1.262], [4.132, 9.742, 1.005], [8.554, 8.33, 8.423], [2.944, 4.006, 0.422], [10.502, 5.758, 7.699], [3.294, 8.589, 9.176], [1.958, 8.12, 0.759], [3.787, 1.881, 2.134], [5.855, 8.631, 7.163], [7.079, 6.083, 1.343], [4.249, 6.434, 0.173], [0.505, 3.886, 2.123], [7.719, 0.532, 5.485], [5.493, 8.124, 2.945], [7.121, 2.741, 1.831], [8.079, 10.039, 2.394], [0.536, 5.252, 10.425], [4.284, 7.138, 5.341], [10.22, 9.945, 4.302], [3.49, 4.626, 5.748], [5.183, 0.359, 5.58], [2.973, 5.952, 2.707], [4.408, 0.226, 8.599], [4.323, 5.863, 8.257], [3.369, 9.488, 6.671], [10.776, 8.66, 6.892], [5.971, 9.357, 9.599], [1.796, 8.402, 4.751], [0.664, 2.276, 10.575], [6.568, 1.55, 8.554], [5.65, 4.187, 10.356], [9.506, 2.253, 3.685], [8.323, 4.208, 7.851], [6.731, 6.765, 9.455], [7.969, 7.652, 4.135], [10.048, 7.714, 2.215], [10.198, 0.034, 8.678], [5.207, 4.32, 2.106], [10.65, 6.575, 4.867]]}}, "structure_relaxed_by_dft": {"cubic_cell_side_angstrom": 10.833, "positions_angstrom": {"Al": [[4.501, 9.381, 8.1], [6.869, 8.255, 8.499], [3.869, 2.974, 5.44], [8.96, 3.758, 4.353], [10.101, 9.137, 8.58], [0.627, 9.515, 5.454], [1.128, 3.855, 0.445], [9.994, 4.136, 7.204], [5.967, 0.351, 9.721], [2.474, 1.421, 3.185], [5.31, 5.815, 9.711], [3.37, 0.15, 5.668], [3.862, 5.229, 1.398], [10.458, 2.369, 2.244], [4.545, 5.795, 6.514], [4.788, 1.818, 7.879], [0.213, 6.935, 6.548], [2.866, 9.388, 10.666], [9.394, 6.769, 3.67], [4.262, 3.025, 10.434], [4.629, 0.52, 1.447], [7.704, 0.887, 1.665], [0.481, 0.626, 0.611], [0.236, 8.273, 0.765], [9.695, 9.521, 2.706], [5.486, 2.577, 2.618], [2.91, 7.955, 6.024], [6.97, 4.317, 0.891], [6.379, 1.739, 5.435], [6.967, 4.049, 6.753]], "La": [[9.094, 5.953, 9.715], [6.629, 8.408, 0.974], [1.58, 4.88, 4.222], [2.179, 6.478, 9.335], [3.215, 8.342, 2.88], [6.646, 9.47, 4.865], [1.645, 1.263, 8.461], [8.759, 1.981, 9.571], [9.896, 1.247, 5.744], [6.273, 6.009, 3.741]], "O": [[10.541, 2.592, 7.809], [1.85, 10.781, 10.507], [3.357, 1.697, 6.595], [6.011, 0.699, 2.506], [9.488, 1.401, 1.107], [10.308, 3.891, 5.497], [1.227, 0.206, 6.085], [7.673, 3.17, 5.381], [5.575, 2.922, 6.727], [1.95, 6.813, 6.929], [1.005, 1.222, 2.265], [7.34, 0.305, 0.027], [8.638, 5.184, 3.479], [4.958, 1.434, 10.824], [3.617, 2.765, 8.872], [3.04, 10.754, 3.915], [5.275, 2.708, 4.332], [6.248, 5.503, 6.159], [8.417, 4.06, 10.696], [10.737, 8.025, 9.885], [2.421, 2.716, 4.342], [10.678, 9.901, 1.263], [4.156, 9.745, 1.011], [8.559, 8.375, 8.477], [2.954, 4.013, 0.427], [10.501, 5.742, 7.705], [3.289, 8.602, 9.177], [1.977, 8.132, 0.776], [3.79, 1.904, 2.128], [5.861, 8.638, 7.146], [7.106, 6.109, 1.296], [4.263, 6.44, 0.17], [0.508, 3.886, 2.12], [7.743, 0.571, 5.502], [5.504, 8.125, 2.944], [7.126, 2.749, 1.834], [8.076, 10.043, 2.401], [0.549, 5.26, 10.432], [4.268, 7.136, 5.34], [10.225, 9.948, 4.307], [3.477, 4.626, 5.753], [5.199, 0.36, 5.592], [2.993, 5.961, 2.715], [4.406, 0.225, 8.593], [4.323, 5.858, 8.261], [3.372, 9.497, 6.67], [10.776, 8.662, 6.923], [5.954, 9.352, 9.58], [1.793, 8.414, 4.763], [0.668, 2.281, 10.589], [6.564, 1.543, 8.565], [5.647, 4.185, 10.368], [9.484, 2.263, 3.643], [8.323, 4.191, 7.845], [6.736, 6.764, 9.437], [7.987, 7.663, 4.157], [10.063, 7.714, 2.23], [10.263, 0.02, 8.826], [5.233, 4.342, 2.114], [10.651, 6.57, 4.884]]}}, "run_times": ["melt and quench on the learned potential PET-MAD-S 1.6 (with VASP's single points, to correct its pressure), 5 runs (100 atoms): 2,953 to 6,976 s each on 4 vCPUs (AMD EPYC, Intel Xeon).", "r²SCAN+rVV10 relaxation in VASP, 6 runs (100 atoms): 258 to 905 s each on 16 vCPUs (AMD EPYC, Intel Xeon).", "r²SCAN response to a field in VASP, 4 runs (100 atoms): 835 to 1,955 s each on 16 vCPUs (AMD EPYC, Intel Xeon).", "r²SCAN+rVV10 force constants in VASP, 4 runs (100 atoms): 545 to 997 s each on 16 vCPUs (AMD EPYC, Intel Xeon).", "r²SCAN+rVV10 elastic constants in VASP, 6 runs (100 atoms): 880 to 1,520 s each on 16 vCPUs (AMD EPYC, Intel Xeon).", "HSE06 levels in VASP, 4 runs (100 atoms): 129 to 681 s each on 16 vCPUs (AMD EPYC, Intel Xeon).", "r²SCAN optical spectrum in VASP, 4 runs (100 atoms): 625 to 1,635 s each on 16 vCPUs (AMD EPYC, Intel Xeon).", "melt and quench on the learned potential PET-MAD-S 1.6 (100 atoms): 7,031 s on 4 vCPUs (AMD EPYC)."]}